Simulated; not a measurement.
{"formula": "CrP", "space_group": "Pnma", "property": "a calculation that gave no result", "of": {"calculation": "magnetocrystalline anisotropy", "settings": {"functional": "r2SCAN", "self-consistent": false}}, "method": {"name": "magnetocrystalline anisotropy, for the crystal as relaxed in r²SCAN", "program": "dft"}, "notes": ["The remaining notes are on the crystal's structure and ground state.", "A non-collinear magnetic order, of which none was calculated, may be lower.", "r²SCAN can give a metal moments that are too large, or that the real one lacks, and can choose the wrong order."], "caution": "The crystal's structure or ground state is in some doubt; see the notes after the results.", "structure": {"cell": {"a": 5.367, "b": 3.481, "c": 5.963}, "sites": [["Cr", "4c", 0.0123, 0.25, 0.2078], ["P", "4c", 0.1995, 0.25, 0.5785]], "relaxed_in": "r²SCAN", "starting_structure": "a calculated one from the Materials Project"}, "ground_state": {"method": "r²SCAN", "program": "dft", "energy_above_hull_meV_per_atom": 0, "magnetic_order": "antiferromagnetic"}, "notes_on_the_results": {"notes": ["The anisotropy is not settled, since the spins' response to spin–orbit coupling comes out unstable. An unstable response may be the method's fault, or the calculated collinear order may be no minimum.", "The remaining notes are on the crystal's structure and ground state.", "Learned potentials relaxed some other structures of this formula and put them higher, and DFT didn't calculate them, so one may still be lower."]}, "run_times": {"this_calculation": ["r²SCAN single point with force-theorem magnetic anisotropy, stopped by an error, 3 runs (8 atoms, 432 k-points, spin-polarised): 46 to 93 s each on 16 vCPUs, summing to 3.4 min."]}}